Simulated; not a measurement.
{"formula": "ScCoSb", "space_group": "P-62m", "property": "Bader charges", "method": {"name": "r²SCAN, with Bader's analysis of the density", "program": "our DFT code", "known_error": "In our tests on over 100 crystals, our DFT code's and VASP's mean charges of an element differed by 0.01 e in the median, and by about 0.3 e at most, in perchlorates, where our DFT code's match a calculation with all the electrons."}, "notes": ["Sites are numbered by element in the order of the structure's list, and are given only where an element's atoms differ by 0.05 e or more.", "A Bader charge is not an oxidation state: in a salt it's usually smaller, and in an alloy it also counts how the atoms share the space.", "Our own script averages the atoms' charges, and gives any maximum of the density on a bond between two like atoms of a non-metal or metalloid to those atoms.", "Electrons between the atoms, as in an electride, count as an atom's unless the density has a maximum there.", "The values leave out spin–orbit coupling.", "The remaining notes are on the crystal's structure and ground state.", "r²SCAN puts the magnetic metals Cr, Fe and Co too low in energy beside many of their compounds, so one that has been made can seem unstable, most of all where that element is among its competing phases.", "r²SCAN can give a metal moments that are too large, or that the real one lacks, and can choose the wrong order."], "caution": "The crystal's structure or ground state is in some doubt; see the notes after the results.", "structure": {"cell": {"a": 6.783, "c": 4.049}, "sites": [["Sc", "3f", 0.4204, 0, 0], ["Co", "3g", 0.7577, 0, 0.5], ["Sb", "1a", 0, 0, 0], ["Sb", "2d", "1/3", "2/3", 0.5]], "relaxed_in": "r²SCAN", "starting_structure": "a guess, made by putting other elements into a structure that a learned potential had relaxed, and scaling its cell"}, "values": {"mean_charges_e": {"Sc": 1.51, "Co": -0.31, "Sb": -1.19}, "charges_of_unlike_sites_e": {"Sb1": -0.86, "Sb2": -1.36}, "mean_basin_volumes_Å3": {"Sc": 11.4, "Co": 15.7, "Sb": 26.7}}, "ground_state": {"method": "r²SCAN", "program": "our DFT code", "energy_above_hull_meV_per_atom": 149, "magnetic_order": "antiferromagnetic"}, "notes_on_the_results": {"notes": ["The remaining notes are on the crystal's structure and ground state.", "Another structure of this formula, one built by analogy with a form of ScCoP, in space group Pnma, lies 51 meV per atom below the crystal."]}, "run_times": {"this_property": ["Our DFT code, r²SCAN single point with Bader charges (18 atoms, 384 k-points, spin-polarised): 75 s on 16 vCPUs (Intel Xeon)."]}}